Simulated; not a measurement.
{"formula": "Ag2HgSnTe3S", "space_group": "Cm", "property": "surface energy and band edges", "of": {"face": "(0 0 1)", "terminations": ["half a plane of Ag, with 2 Te at 1.69 Å beneath it as cut", "half a plane of Ag, with Te at 1.18 Å beneath it as cut"]}, "method": {"name": "r²SCAN+rVV10 on a slab", "program": "dft"}, "notes": ["The cut leaves half of one plane on each side, and a face that ends in a whole plane can have very different values.", "The cut breaks 7.7 Ag–Te (2.75 to 2.81 Å) and 2.6 Ag–S (2.49 Å) bonds per nm², for the two new faces together.", "The slab's two sides differ, so its energy and stress are their means, and any pair of numbers is in the order of the terminations.", "The slab is bare and stoichiometric. A learned potential (PET-OMat) chose its cut.", "The values leave out spin–orbit coupling.", "The remaining notes are on the crystal's structure and ground state.", "The ground state's two gaps alone don't show whether spin–orbit coupling has inverted the bands.", "r²SCAN+rVV10 puts Cu's and Ag's filled d levels too high, so such a compound's gap is typically 0.6 to 1.1 eV too narrow, and can close."], "caution": "Some of these results are doubtful; see the notes after them.", "structure": {"cell": {"a": 8.739, "b": 8.94, "c": 7.628, "beta": 124.69}, "sites": [["Ag", "4b", 0, 0.219, 0], ["Hg", "2a", 0.5279, 0, 0.4713], ["Sn", "2a", 0.0243, 0, 0.4622], ["Te", "2a", 0.6351, 0, 0.1879], ["Te", "4b", 0.1214, 0.2446, 0.7298], ["S", "2a", 0.1451, 0, 0.2423]], "relaxed_in": "r²SCAN+rVV10", "starting_structure": "a calculated one from the Open Quantum Materials Database", "slab": {"atoms": 32, "thickness_A": 25.1, "surface_cell": {"a": 6.25, "b": 6.25, "gamma": 91.3}}}, "values": {"mean_surface_energy_J_per_m2": null, "ionisation_energy_eV": null, "electron_affinity_eV": null}, "ground_state": {"method": "r²SCAN+rVV10", "program": "dft", "energy_above_hull_meV_per_atom": 46, "magnetic_order": "none"}, "notes_on_the_results": {"notes": ["As cut, the slab seems to have an electric field inside, from a polar cut or from charge that passes between its sides, and it wasn't relaxed. Another termination of this face needn't have one. Such a field tilts a slab's levels, and makes its energy depend on its thickness. So its figures are unreliable, and none is given as a value."], "on_the_method": {"known_error": "None applies, since it gives no value."}}, "run_times": {"this_property": ["The learned potential PET-OMat, first guess at the structure, which DFT may not use (8 atoms): 14 s on 4 vCPUs (AMD EPYC).", "The learned potential PET-OMat, screening and relaxations of candidate slabs, 4 runs (at most 128 atoms): from 54 s (1 face) to 3.4 min (13 faces) on 16 vCPUs, summing to 6.7 min.", "r²SCAN+rVV10 single point, 27 runs: from 23 s (24 atoms, 9 k-points, cell with vacuum) to 6.1 min (64 atoms, 36 k-points, cell with vacuum) on 16 vCPUs (AMD EPYC), summing to 53 min.", "r²SCAN+rVV10 single point, 3 runs (8 atoms): from 30 s (128 k-points) to 41 s (140 k-points) on 4 vCPUs (AMD EPYC), summing to 1.8 min.", "r²SCAN+rVV10 relaxation in a fixed cell, 10 runs (cell with vacuum): from 46 s (24 atoms, 9 k-points, 7 steps) to 6.8 min (64 atoms, 8 k-points, 14 steps) on 16 vCPUs (AMD EPYC), summing to 25 min.", "r²SCAN+rVV10 single point with band energies, 5 runs (cell with vacuum): from 79 s (32 atoms, 20 k-points, bands at 20 k-points) to 5.0 min (64 atoms, 15 k-points, bands at 17 k-points) on 16 vCPUs (AMD EPYC), summing to 18 min.", "r²SCAN+rVV10 single point with band energies (8 atoms, 75 k-points, bands at 1 k-point): 18 s on 4 vCPUs (AMD EPYC).", "HSE06 single point with band energies, 2 runs (8 atoms, 75 k-points): 50 s (bands at 4 k-points) and 64 s (bands at 5 k-points) on 16 vCPUs.", "HSE06 single point, 3 runs: from 96 s (8 atoms, 75 k-points) to 19 min (24 atoms, 9 k-points, cell with vacuum) on 16 vCPUs, summing to 35 min.", "HSE06 single point (48 atoms, 6 k-points, cell with vacuum): 57 min on 32 vCPUs (AMD EPYC).", "Together these used 68 vCPU-hours.", "These runs were for 6 cuts of its faces together."]}}